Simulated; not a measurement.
{"formula": "LaCo2GeB", "space_group": "I4mm", "property": "plasma frequency and Fermi velocity", "method": {"name": "r²SCAN", "program": "The DFT code and BoltzTraP2 26.3.1", "known_error": "In our tests on 28 metals, its plasma frequencies missed the measured ones by 13% in the median and were mostly too high, most of all in the magnets Fe and FeSn, at 1.7 and 2.6 times the measured."}, "notes": ["BoltzTraP2 interpolated the bands from 244 irreducible k-points. The sums over the Fermi surface are at 300 K, without spin–orbit coupling. The plasma frequency is Drude's, unscreened. All electrons are taken to have one mean free path λ, which isn't calculated. Correlations that make electrons heavier are left out.", "The remaining notes are on the crystal's structure and ground state.", "r²SCAN puts the magnetic metals Cr, Fe and Co too low in energy beside many of their compounds, so one that has been made can seem unstable, most of all where that element is among its competing phases."], "values": {"plasma_frequency_eV": 3.27, "rms_fermi_velocity_1e5_m_per_s": 3.42, "resistivity_times_mean_free_path_1e-16_ohm_m2": 16.5, "lowest_plasma_frequency_eV": 2.63, "highest_plasma_frequency_eV": 4.26, "resistivity_times_mean_free_path_along_best_axis_1e-16_ohm_m2": 10.1, "resistivity_times_mean_free_path_along_worst_axis_1e-16_ohm_m2": 24.2}, "structure": {"cell": {"a": 3.725, "c": 11.007}, "sites": [["La", "2a", 0, 0, 0], ["Co", "4b", 0, 0.5, 0.2227], ["Ge", "2a", 0, 0, 0.3459], ["B", "2a", 0, 0, 0.6584]], "relaxed_in": "r²SCAN", "starting_structure": "a calculated one from the Open Quantum Materials Database"}, "ground_state": {"method": "r²SCAN", "program": "dft", "energy_above_hull_meV_per_atom": 81, "magnetic_order": "none"}, "notes_on_the_results": {"notes": ["The plasma frequency is 2.63 eV in the ab plane and 4.26 along c, with a root mean square of 3.27. On their own k-mesh, these sums have 0.53 states per eV and atom at the Fermi level.", "The resistivity times λ is 24.2 × 10⁻¹⁶ Ω m² in the ab plane and 10.1 along c, with a harmonic mean of 16.5."]}, "run_times": {"this_property": ["r²SCAN single point with band energies, 3 runs (5 atoms, 576 k-points): from 11 s (bands at 100 k-points) to 27 s (bands at 320 k-points) on 4 vCPUs (AMD EPYC), summing to 54 s.", "BoltzTraP2, band interpolation and Boltzmann transport, 2 runs (5 atoms, 5 bands): 3 s (100 irreducible k-points) and 4 s (244 irreducible k-points) on 4 vCPUs (AMD EPYC).", "Together these used 4.1 vCPU-minutes."]}}